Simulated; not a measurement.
{"formula": "Rb3K4NaBr8", "space_group": "R-3m", "property": "Bader charges", "method": {"name": "r²SCAN+rVV10, with Bader's analysis of the density", "program": "our DFT code", "known_error": "In our tests on over 100 crystals, our DFT code's and VASP's mean charges of an element differed by 0.01 e in the median, and by about 0.3 e at most, in perchlorates, where our DFT code's match a calculation with all the electrons."}, "notes": ["A Bader charge is not an oxidation state: in a salt it's usually smaller, and in an alloy it also counts how the atoms share the space.", "Our own script averages the atoms' charges, and gives any maximum of the density on a bond between two like atoms of a non-metal or metalloid to those atoms.", "The remaining notes are on the crystal's structure and ground state.", "The gap of a halide in r²SCAN+rVV10 is typically 25 to 35% too narrow, by our tests."], "values": {"mean_charges_e": {"Rb": 0.83, "K": 0.84, "Na": 0.9, "Br": -0.84}, "mean_basin_volumes_Å3": {"Rb": 28.4, "K": 22.2, "Na": 11.4, "Br": 48.3}}, "structure": {"cell": {"a": 9.332, "c": 22.836}, "sites": [["Rb", "9d", 0.5, 0, 0.5], ["K", "3a", 0, 0, 0], ["K", "9e", 0.5, 0, 0], ["Na", "3b", 0, 0, 0.5], ["Br", "6c", 0, 0, 0.2546], ["Br", "18h", 0.158, 0.842, 0.5832]], "relaxed_in": "r²SCAN+rVV10", "starting_structure": "a calculated one from the Alexandria database"}, "ground_state": {"method": "r²SCAN+rVV10", "program": "our DFT code", "energy_above_hull_meV_per_atom": 21, "magnetic_order": "none"}, "run_times": {"this_property": ["Our DFT code, r²SCAN+rVV10 single point with Bader charges (16 atoms, 4×4×4 k-mesh): 30 s on 4 vCPUs (Intel Xeon)."]}}